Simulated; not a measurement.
{"formula": "Li2C2N8·2H2O", "space_group": "P-1", "property": "large polarons", "method": {"name": "r²SCAN+rVV10, by Fröhlich's model and Feynman's solution of it, from the band masses, the Born charges and the vibrations at Γ, with the response to a field in r²SCAN", "program": "dft", "known_error": "In our tests on six simple semiconductors and halides, the electrons' coupling lay within 20% of the value that follows from measurements in five (listed by Devreese, arXiv:cond-mat/0004497) and was half of it in CuCl (whose measured phonon we took from memory), and holes, edges of d or f bands and compounds of Pb, Bi or Po weren't tested."}, "notes": ["Masses are in electron masses, at the polar phonons' energy from each band edge, and α is the Fröhlich coupling. The model leaves out short-range forces, which can trap a carrier whatever its α.", "Here k is in the reciprocal vectors of the cell that is given.", "The remaining notes are on the crystal's structure and ground state.", "The gap in r²SCAN+rVV10 is typically 20 to 30% too narrow, by our tests."], "caution": "Some of these results are doubtful; see the notes after them.", "values": {"electron_frohlich_coupling": 5.38, "electron_polaron_binding_meV": null, "electron_polaron_mass_m_e": null, "hole_frohlich_coupling": 9.76, "hole_polaron_binding_meV": null, "hole_polaron_mass_m_e": null, "mean_longitudinal_polar_phonon_meV": 66}, "structure": {"cell": {"a": 3.322, "b": 7.319, "c": 7.391, "alpha": 83.17, "beta": 87.87, "gamma": 80.76}, "sites": [["Li", "2i", 0.0634, 0.133, 0.2806], ["C", "2i", 0.0447, 0.5784, 0.4377], ["O", "2i", 0.4629, 0.7709, 0.8414], ["N", "2i", -0.0026, 0.7542, 0.4775], ["N", "2i", 0.1125, 0.8517, 0.3259], ["N", "2i", 0.1874, 0.5664, 0.2673], ["N", "2i", 0.2259, 0.7398, 0.2015], ["H", "2i", 0.4027, 0.7683, 0.9742], ["H", "2i", 0.4324, 0.3597, 0.1799]], "relaxed_in": "r²SCAN+rVV10", "starting_structure": "a calculated one from the Materials Cloud three-dimensional crystals database, as copied in the data set Massive Atomic Diversity"}, "ground_state": {"method": "r²SCAN+rVV10", "program": "dft", "energy_above_hull_meV_per_atom": 181, "magnetic_order": "none"}, "notes_on_the_results": {"notes": ["ε∞ is 2.52 and ε₀ is 3.78, and 1/ε∞ − 1/ε₀, as a mean over directions, is 0.134. The longitudinal polar modes that screen most lie between 25 and 397 meV. One mean stands for them only roughly.", "Electrons, at a point near k = (0.48, 0.27, 0.44): the conductivity mass is 5.2, and α uses ⟨√m⟩² = 7.5. Summed over the polar modes, α is 5.38, and with a mean phonon of 69 meV the length √(ħ/2mω) is 2.7 Å. The polaron is bound by 400 meV, and its mass is 100. With the band's anisotropy, the coupling is taken to add to the polaron's mass as α = 7.41 would in a round band. By direction and band, the masses run from about 2.7 to 25 or more, so one mass stands for them only roughly. The polaron's binding and mass count as no value, and α is rough, since the length is too short for a model that treats the crystal as a continuum.", "Holes, at a point near k = (0.14, −0.43, 0.17): the conductivity mass is 17, and α uses ⟨√m⟩² = 24. Summed over the polar modes, α is 9.76, and with a mean phonon of 69 meV the length √(ħ/2mω) is 1.5 Å. The polaron is bound by 900 meV, and its mass is 8100. With the band's anisotropy, the coupling is taken to add to the polaron's mass as α = 13.32 would in a round band. By direction and band, the masses run from about 8.9 to 78 or more, so one mass stands for them only roughly. The polaron's binding and mass count as no value, since so strongly coupled a carrier may well trap itself and hop, which a large polaron's model doesn't describe."]}, "run_times": {"this_property": ["r²SCAN+rVV10 finite-difference Γ-point phonons with their ground state (18 atoms, 56 k-points): 3.7 min on 16 vCPUs (Intel Xeon).", "r²SCAN DFPT permittivity and Born charges with their ground state (18 atoms, 56 k-points, further k-points of its own for the field's response): 9 s on 16 vCPUs (AMD EPYC).", "r²SCAN+rVV10 single point with band energies, 2 runs (18 atoms, 56 k-points, bands at 393 k-points): 9 to 13 s each on 16 vCPUs (AMD EPYC).", "r²SCAN+rVV10 single point with band energies, 2 runs (18 atoms, 56 k-points, bands at 1 k-point): 5 to 7 s each on 4 vCPUs (AMD EPYC).", "Together these used 68 vCPU-minutes."]}}